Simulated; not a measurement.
{"formula": "LiC5H3O2N4·2H2O", "space_group": "P1", "property": "piezoelectric response", "method": {"name": "r²SCAN+rVV10, from the Berry phases and stresses of strained cells, the Born charges and the vibrations at Γ, at 0 K, with the response to a field in r²SCAN", "program": "dft", "known_error": "In our tests of r²SCAN on three crystals like wurtzite, d₃₃ was 2 to 20% from the measured one, and a soft crystal's coefficients, or those whose electrons' and atoms' parts largely cancel, can be much further off."}, "notes": ["The H nuclei's zero-point motion is left out, and can change the response greatly where a hydrogen bond is short or a group of atoms turns easily.", "The coefficients are the independent ones of one domain, in Voigt's notation, with x along a and y in the plane of a and b. e is for a held strain, and d for a free crystal. Both change sign in the inverted crystal.", "The remaining notes are on the crystal's structure and ground state.", "The gap in r²SCAN+rVV10 is typically 20 to 30% too narrow, by our tests."], "caution": "Some of these results are doubtful; see the notes after them.", "structure": {"cell": {"a": 4.434, "b": 5.44, "c": 8.351, "alpha": 105.48, "beta": 103.2, "gamma": 94.7}, "sites": [["Li", "1a", -0.0038, 0.0018, 0.0005], ["C", "1a", 0.1162, 0.6483, 0.5011], ["C", "1a", 0.2314, 0.6192, 0.7643], ["C", "1a", 0.7942, 0.9838, 0.5326], ["C", "1a", 0.93, 0.7681, 0.264], ["C", "1a", 0.9769, 0.822, 0.6062], ["O", "1a", 0.3772, 0.2153, 0.166], ["O", "1a", 0.6456, 0.1468, 0.6044], ["O", "1a", 0.7402, 0.2554, 0.9455], ["O", "1a", 0.8858, 0.7556, 0.1067], ["N", "1a", 0.0528, 0.8007, 0.7713], ["N", "1a", 0.1019, 0.6138, 0.3342], ["N", "1a", 0.2767, 0.5209, 0.6047], ["N", "1a", 0.7877, 0.9469, 0.3617], ["H", "1a", 0.3025, 0.3752, 0.2219], ["H", "1a", 0.3364, 0.5517, 0.8715], ["H", "1a", 0.4111, 0.3791, 0.5733], ["H", "1a", 0.4986, 0.2528, 0.0886], ["H", "1a", 0.6471, 0.0503, 0.2973], ["H", "1a", 0.6917, 0.2129, 0.8187], ["H", "1a", 0.8249, 0.4414, 0.993]], "relaxed_in": "r²SCAN+rVV10", "starting_structure": "a measured one from the Crystallography Open Database"}, "values": {"largest_longitudinal_e_C_per_m2": 0.33, "largest_longitudinal_d_pC_per_N": null, "largest_shear_d_pC_per_N": null, "size_of_hydrostatic_d_pC_per_N": null, "largest_longitudinal_g_mV_m_per_N": null, "largest_thickness_coupling_k2_percent": 4.9, "largest_shear_thickness_coupling_k2_percent": null, "largest_clamped_film_e31f_C_per_m2": 0.43, "largest_harvesting_figure_GPa": null, "e_C_per_m2": {"e11": -0.09, "e12": -0.24, "e13": -0.02, "e14": 0.04, "e15": 0.03, "e16": 0.1, "e21": 0.06, "e22": 0.03, "e23": -0.19, "e24": -0.01, "e25": 0.1, "e26": -0.17, "e31": 0.06, "e32": 0.01, "e33": 0.02, "e34": 0.03, "e35": -0.06, "e36": -0.01}, "d_pC_per_N": null}, "ground_state": {"method": "r²SCAN+rVV10", "program": "dft", "energy_above_hull_meV_per_atom": 81, "magnetic_order": "none"}, "notes_on_the_results": {"notes": ["Elastic constants, with the atoms free and no field: C₁₁ = 36.6, C₁₂ = 37.8, C₁₃ = 18.1, C₂₂ = 52.8, C₂₃ = 26.1, C₃₃ = 90.6, C₄₄ = 15.8, C₅₅ = 13.4 and C₆₆ = 29.7 GPa, among others.", "The longitudinal e is largest in size along (x, y, z) = (−0.68, 0.73, −0.07), at +0.33 C/m². Of that, −0.02 comes from the electrons with the atoms held, and +0.35 from the atoms' shifts.", "A plate's most nearly longitudinal thickness vibration has a coupling k² of up to 4.9%, with the plate's normal along (x, y, z) = (0.60, 0.78, −0.17). Along it, the static permittivity with the cell held is 3.0, and the stiffness against stretching is 25 GPa. A shear thickness vibration's k² is too unsure to count as a result, since a small error in the forces would change it by more than a quarter.", "In a film that its substrate holds in the plane, the transverse coefficient e₃₁,f, which is the charge on its faces for a stretch in the plane, is up to 0.43 C/m² in size, with the film's normal along (x, y, z) = (0.63, 0.74, 0.25). With that normal, e₃₁,f is +0.43 C/m² for a stretch along (x, y, z) = (0.69, −0.68, 0.25), against −0.02 for one across that. Of the +0.43, −0.04 comes from the electrons with the atoms held, and +0.47 from the atoms' shifts. Its square over the permittivity is too unsure to count as a result, since a small error in the forces would change that by more than a quarter.", "The strain coefficients d are too unsure to count one by one, since together they would change by more than a quarter with C₁₁, C₂₂, … C₆₆ each 1 GPa stiffer and the vibrations stiffer by their likely error. Most of that change comes from the elastic constants. So stiffened, the largest longitudinal d would be 18.5 pC/N, a plate's largest voltage coefficient g would be 585 mV m/N and the largest shear coefficient would be 39.7 pC/N. The hydrostatic coefficient is too unsure to count as a result, since a small error in the forces would change it by more than a quarter.", "Those oversensitive figures came out as follows: the shear k² 20.2%, e₃₁,f²/ε 6.4 GPa, the largest longitudinal d 41.7 pC/N, a plate's largest g 1131.8 mV m/N, the largest shear coefficient 90.6 pC/N and the hydrostatic coefficient 3.1 pC/N.", "The remaining notes are on the crystal's structure and ground state.", "Its volume ends 5% smaller than in the measured structure from which it began. The calculation leaves out thermal and zero-point expansion."]}, "run_times": {"this_property": ["r²SCAN+rVV10 finite-difference Γ-point phonons with their ground state (21 atoms, 60 k-points): 5.5 min on 16 vCPUs (Intel Xeon).", "r²SCAN DFPT permittivity and Born charges with their ground state (21 atoms, 60 k-points, further k-points of its own for the field's response): 11 s on 16 vCPUs (AMD EPYC).", "r²SCAN+rVV10 single point with Berry-phase polarisation, 13 runs (21 atoms, 90 k-points): 5 to 9 s each on 16 vCPUs, summing to 93 s.", "Together these used 1.9 vCPU-hours."]}}